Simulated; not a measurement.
{"conductor": "Mo (bcc)", "boundary": "Σ13 (510)[001] symmetric tilt boundary", "disorientation_deg": 22.6, "guest": "S", "series": ["The resistance that guests add to the Σ13 (510)[001] symmetric tilt boundary of Mo (bcc)", "The resistance that S adds to conductors' grain boundaries"], "method": "Landauer transmission at zero bias between two semi-infinite perfect crystals, from plane-wave PAW DFT in our DFT code, in r²SCAN, PBEsol and LAK (the meta-GGA of Lebeda, Aschebrock and Kümmel), all on one structure. The junction's potential comes from a slab of 81 atoms, with about 15 Å or more of each crystal, k-points that span 38 Å or more, a Gaussian smearing of 0.1 eV and no search for lower electronic states. Each crystal's potential comes from a bulk run of its own. The plane waves fade out smoothly around 450 eV in r²SCAN, 300 eV in PBEsol and 570 eV in LAK. The conductance per area, G, is averaged over the electrons' energies at 300 K, with the atoms at rest, and is summed over 1,214 inequivalent k-points in r²SCAN, which the program refined. With G₁ and G₂ the perfect crystals' ballistic conductances, the specific resistance is 1/G − (1/G₁ + 1/G₂)/2, a formula that takes the arriving electrons' directions to be randomised. 1 fΩ m² is 10⁻¹⁵ Ω m². Those sizes and methods are of the cell with 3.95 guests per nm². The clean boundary has the same cutoffs, in its own repeat.", "structure_found_by": "The clean boundary is flat, ordered and at 0 K. 3,068 trials on interatomic potentials, ranked by the learned potential PET-MAD, proposed its forms. r²SCAN relaxed the best in a periodic bicrystal, whose boundaries are about 13 Å apart, and this is the lowest that ended soundly, or the simplest that ties with it. It was then set between two perfect crystals at r²SCAN's lattice, which were held at the offset of that bicrystal's grains, and r²SCAN relaxed the 20 Å between them again, in a slab with about 7 Å or more of each. At 1.32 guests per nm², a learned potential proposed the guest's sites, r²SCAN relaxed 4 of them, and the lowest sound one was taken. Each denser cell starts from that site in a smaller repeat, with no new search, so it needn't be the lowest form at its coverage, and whether it would form wasn't calculated. Every cell was relaxed as a bicrystal with guests at one of its two boundaries, whose grains could part and slide, and then between perfect crystals as the clean one was. The guests are an ordered array, and not a random one. The dilute guest had no moment over 0.1 μB, so no cell has spin.", "tests": "On 15 ordered grain boundaries in 11 conductors, 25 Å of each crystal in the slab changed the resistance by at most 0.5%. Relaxing a region about 10 Å thicker around each of those boundaries changed its resistance by at most 2%. As a second code, SIESTA with TBtrans repeated 200 of our smaller ordered boundaries in PBEsol, on the same structures and by the same formula. Of those, 95 had a guest, and 183 were drawn at random. It gave no result on 2 more. Our DFT code's whole resistance differed from SIESTA's by a median 1.3%, and by at most 20%. In seven null tests, in which the guest was the host's own atom in a shaken supercell, the resistance came within 1.5% of the clean boundary's, and our margin for a real change is twice that. Without the refined run, what the guests add in the main method moved by a median 0.2% of the clean boundary's resistance, and by at most 3%, in 51 cells of 19 cases. A null test at copper's coherent twin was then 3.6% off, so without that run the margin is 7% at a boundary that reflects under a tenth.", "lab_check": "We found no usable measurement of what a known amount of an impurity adds to a boundary's resistance. On elemental metals' clean boundaries this method missed its lab check, as in earlier studies, since real polycrystals resisted up to several times as much.", "the_dilute_site": {"about": "In r²SCAN, PBEsol and RPBE, on r²SCAN's structures, scaled to each method's lattice, at a fixed length and at 0 K. A negative energy favours the boundary over the guest's lowest site in the bulk. In 20 tests, twice the area moved such an energy by about 0.04 eV on average (3 to 6% of the mean size), and by 0.2 eV at most. The lab check above isn't of these energies.", "sort": "an added atom", "distance_from_the_boundary's_plane_A": 0.0, "segregation_energy_eV": {"r²SCAN": -2.97, "PBEsol": -2.71, "RPBE": -2.63}}, "by_coverage": [{"guests_per_nm2": 1.32, "guests'_spacing_along_their_rows_and_between_those_A": [9.3, 8.1], "doubts": ["Some of these results are doubtful; see the notes after them."], "results": {"r²SCAN": {"specific_resistance_fOhm_m2": 0.657, "conductance_per_fOhm_m2": 0.6812, "perfect_crystal's_ballistic_conductance_per_fOhm_m2": 1.23, "percent_of_channels_reflected": 44.8, "program's_estimate_of_the_k_sum's_error_in_the_conductance_percent": 0.8}, "PBEsol": {"specific_resistance_fOhm_m2": 0.636, "conductance_per_fOhm_m2": 0.7029, "perfect_crystal's_ballistic_conductance_per_fOhm_m2": 1.27, "percent_of_channels_reflected": 44.7, "program's_estimate_of_the_k_sum's_error_in_the_conductance_percent": 0.8}, "LAK": {"specific_resistance_fOhm_m2": 0.681, "conductance_per_fOhm_m2": 0.6578, "perfect_crystal's_ballistic_conductance_per_fOhm_m2": 1.19, "percent_of_channels_reflected": 44.8, "program's_estimate_of_the_k_sum's_error_in_the_conductance_percent": 0.7}}, "clean_boundary's_specific_resistance_fOhm_m2": {"r²SCAN": 0.588, "PBEsol": 0.56, "LAK": 0.625}, "added_resistance_fOhm_m2": {"r²SCAN": 0.069, "PBEsol": 0.076, "LAK": 0.056}, "added_as_percent_of_the_clean": {"r²SCAN": 12, "PBEsol": 14, "LAK": 9}, "agreement": "All 3 methods with a value have it raise the resistance, by 9% to 14%.", "in_r²SCAN": {"guest's_neighbours_within_1.25_times_its_shortest_bonds_A": {"Mo": [2.41, 2.41, 2.47, 2.47, 2.48, 2.48, 2.49, 2.49]}, "widening_over_the_clean_boundary_A": 0.13, "grains'_slide_from_the_start_A": 0.01, "largest_change_in_a_distance_under_3.5_A_from_the_start_A": 0.13, "guest's_Bader_charge_e": -1.33}, "notes_on_the_results": {"doubts": ["In r²SCAN and PBEsol and LAK this cell or the clean one lacks the second, refined self-consistent run, so their difference is less sure."]}}, {"guests_per_nm2": 3.95, "guests'_spacing_along_their_rows_and_between_those_A": [3.2, 8.0], "doubts": ["Some of these results are doubtful; see the notes after them."], "results": {"r²SCAN": {"specific_resistance_fOhm_m2": 0.991, "conductance_per_fOhm_m2": 0.5555, "perfect_crystal's_ballistic_conductance_per_fOhm_m2": 1.24, "percent_of_channels_reflected": 55.0, "program's_estimate_of_the_k_sum's_error_in_the_conductance_percent": 0.8}, "PBEsol": {"specific_resistance_fOhm_m2": 0.939, "conductance_per_fOhm_m2": 0.5798, "perfect_crystal's_ballistic_conductance_per_fOhm_m2": 1.27, "percent_of_channels_reflected": 54.5, "program's_estimate_of_the_k_sum's_error_in_the_conductance_percent": 0.8}, "LAK": {"specific_resistance_fOhm_m2": 1.06, "conductance_per_fOhm_m2": 0.5276, "perfect_crystal's_ballistic_conductance_per_fOhm_m2": 1.19, "percent_of_channels_reflected": 55.8, "program's_estimate_of_the_k_sum's_error_in_the_conductance_percent": 0.9}}, "clean_boundary's_specific_resistance_fOhm_m2": {"r²SCAN": 0.588, "PBEsol": 0.56, "LAK": 0.625}, "added_resistance_fOhm_m2": {"r²SCAN": 0.403, "PBEsol": 0.379, "LAK": 0.433}, "added_as_percent_of_the_clean": {"r²SCAN": 69, "PBEsol": 68, "LAK": 69}, "agreement": "All 3 methods with a value have it raise the resistance, by 68% to 69%.", "in_r²SCAN": {"guest's_neighbours_within_1.25_times_its_shortest_bonds_A": {"Mo": [2.4, 2.45, 2.45, 2.46, 2.46, 2.68, 2.68, 2.68]}, "widening_over_the_clean_boundary_A": 0.32, "grains'_slide_from_the_start_A": 0.35, "largest_change_in_a_distance_under_3.5_A_from_the_start_A": 0.53, "guest's_Bader_charge_e": -1.17}, "notes_on_the_results": {"doubts": ["In r²SCAN and PBEsol and LAK this cell or the clean one lacks the second, refined self-consistent run, so their difference is less sure."]}}], "the_boundary": {"about": "In r²SCAN, for the clean boundary in the periodic bicrystal. A bond joins atoms within 3.8 Å. An atom is disturbed if its neighbours lie, as a root mean square, over a tenth of the shortest bond from their places in either grain.", "lattice_constants_A": [3.151, 3.151, 3.151], "energy_J_m2": 1.951, "excess_volume_A3_per_A2": 0.21, "repeat's_area_A2": 25.3, "the_boundary's_plane_is": "a mirror", "disturbed_atoms_per_nm2": 23.7, "net_bonds_missing_per_nm2": 11.9, "shortest_distances_A": {"bicrystal": {"Mo–Mo": 2.54}, "bulk": {"Mo–Mo": 2.73}}}, "structure_at_3.95_guests_per_nm2": {"guest's_place_among_the_atoms_between_counted_from_0": 15, "repeat_in_the_plane_A": [[3.1508, 0.0, 0.0], [-1.5754, 8.0329, 0.0]], "lower_crystal": {"fills_the_heights_below_A": 3.196, "vectors_A": [[3.1508, 0.0, 0.0], [1.5754, 8.0329, 0.0], [0.0, -3.0896, 0.6179]], "atoms_A": [["Mo", 1.575, 0.01, 6.594]]}, "atoms_between_A": [["Mo", 0.0, 7.424, 3.51], ["Mo", 0.0, 4.335, 4.12], ["Mo", 0.0, 1.241, 4.741], ["Mo", 1.575, 6.185, 5.363], ["Mo", 1.575, 3.093, 5.968], ["Mo", 1.575, 0.01, 6.613], ["Mo", 0.0, 4.956, 7.21], ["Mo", 0.0, 1.849, 7.827], ["Mo", 1.575, 6.815, 8.457], ["Mo", 1.575, 3.683, 9.012], ["Mo", 1.575, 0.601, 9.762], ["Mo", 0.0, 5.611, 10.265], ["Mo", 0.0, 2.422, 10.873], ["Mo", 1.575, 7.446, 11.705], ["Mo", 1.575, 4.396, 11.916], ["S", 0.0, 2.684, 13.255], ["Mo", 0.0, 5.927, 13.381], ["Mo", 1.575, 0.868, 13.722], ["Mo", 1.575, 3.949, 14.654], ["Mo", 1.575, 7.081, 15.159], ["Mo", 0.0, 2.058, 15.865], ["Mo", 0.0, 5.252, 16.453], ["Mo", 1.575, 0.276, 17.007], ["Mo", 1.575, 3.368, 17.663], ["Mo", 1.575, 6.466, 18.274], ["Mo", 0.0, 1.515, 18.89], ["Mo", 0.0, 4.608, 19.514], ["Mo", 0.0, 7.699, 20.121], ["Mo", 1.575, 2.754, 20.746], ["Mo", 1.575, 5.839, 21.367], ["Mo", 0.0, 0.894, 21.983], ["Mo", 0.0, 3.986, 22.604], ["Mo", 0.0, 7.075, 23.218]], "upper_crystal": {"fills_the_heights_above_A": 23.526, "vectors_A": [[-3.1508, 0.0, 0.0], [-1.5754, -8.0329, 0.0], [0.0, 3.0896, 0.6179]], "atoms_A": [["Mo", 1.575, -0.338, 20.128]]}}, "run_times": ["r²SCAN relaxation between two leads, in our DFT code (54 atoms): 13 s on one H200.", "r²SCAN relaxation of a bicrystal and its third vector, in our DFT code (127 atoms): 31 s on one H100.", "r²SCAN relaxation of a bicrystal and its third vector, in our DFT code (126 atoms): 202 s on 32 vCPUs (Intel Xeon).", "r²SCAN relaxation between two leads, in our DFT code, 2 runs (55 to 157 atoms): 15 to 29 s each on one H100.", "r²SCAN transmission in our DFT code, 2 runs (81 to 235 atoms): 112 to 292 s each on one H100.", "PBEsol transmission in our DFT code, 3 runs (80 to 235 atoms): 41 to 296 s each on one H100.", "LAK transmission in our DFT code, 2 runs (81 to 235 atoms): 125 to 472 s each on one H100.", "r²SCAN transmission in our DFT code (80 atoms): 797 s on 32 vCPUs (Intel Xeon).", "LAK transmission in our DFT code (80 atoms): 962 s on 32 vCPUs (AMD EPYC 9755).", "r²SCAN relaxation of a bicrystal and its third vector, in our DFT code, 2 runs (42 to 43 atoms): 22 to 144 s each on 16 vCPUs (AMD EPYC, Intel Xeon)."]}